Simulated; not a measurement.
{"reaction": "PCl3 → PCl2 + Cl", "what": "Loss of Cl from phosphorus trichloride as a radical, in the gas", "about": "Each species is calculated as one uncharged molecule in vacuum, in its lowest form found, whatever its form in a real solid, liquid or vapour. Molecules are chosen to fill series, and some have never been made.", "series": ["Loss of Cl from MCl3 as a radical, in the gas", "Loss of X from PCl2X as a radical, in the gas", "Loss of X from PX3 as a radical, in the gas", "Loss of Cl from PClZ2 as a radical, in the gas", "Loss of Cl from PClₙ as a radical, in the gas"], "method": {"program": "The DFT code, in Gaussian basis sets, with all electrons and scalar relativity (X2C).", "structures": "Shapes, conformers and spins were searched with the learned potential OrbMol-v2. The lowest few of each spin were then relaxed in PBE0-D3(BJ), which also gave the harmonic vibrations. That used x2c-TZVPPall on C and H, and the energies' basis on other atoms.", "energies": "Single points on those structures, each with a search for lower electronic states, in x2c-TZVPPall (quadruple zeta from K on) with added diffuse functions, and with no counterpoise correction. Open shells are unrestricted, and so is a singlet where that lowers it. Each species has the spin that is lowest in ωB97M-V, which is the main method. ωB97M(2) is a double hybrid.", "CCSD(T)": "On restricted Hartree–Fock orbitals, in x2c-TZVPPall, plus MP2's change on going to x2c-QZVPPall with added diffuse functions. Hf to Hg instead have cc-pwCVTZ-PP and cc-pwCVQZ-PP, with core potentials. The valence is correlated, with any shells just under it, and the rest is frozen. It isn't extrapolated to a complete basis.", "thermal_terms": "An ideal gas at 1 bar, of rigid rotors with PBE0-D3(BJ)'s unscaled harmonic vibrations. The entropy of modes under about 100 cm⁻¹ is damped by Grimme's formula. Only one conformer counts, so entropies and free energies of floppy molecules are rough. All the methods share these terms, and the spin–orbit shift.", "charges_and_bond_orders": "Intrinsic charges and spin populations come from the DFT code's own form of intrinsic atomic orbitals, and bond orders are Wiberg–Mayer indices in similar orbitals.", "spin_orbit_coupling": "Only degenerate radicals' first-order lowering is counted, from their PBE0 orbitals, or for a free atom from the DFT code's built-in PBE atom."}, "check_against_measurements": "On 36 measured main-group bond enthalpies (nearly all to H, halogens or alkyls, and none of them to Ga or In), ωB97M-V is off by a mean of 10 kJ/mol (3.1%), and passes the marks that were set beforehand. Its changes between like molecules are 18% off, and 40 of the 40 clear ones have the right sign. The other methods' mean errors are PBE0-D3(BJ) 4.7% on 39, r²SCAN-D4 5.4% on 39, ωB97M(2) 3.3%, CCSD(T) 3.3% on 38. Cases that the two ωB97M functionals were probably fitted to don't count for those.", "check_of_the_search": "Of 139 random reactions that were searched again, with 2.5 times the effort and other random starts, 0 of 263 species and 2 of 32 saddles came out over 4 kJ/mol lower. The largest fall in a barrier was 41 kJ/mol (13%). The reaction enthalpies moved by a mean of 0.1 kJ/mol (0.04%). That leaves out 1 whose repeat hadn't ended.", "doubts": ["Some of these results are doubtful; see the notes after them."], "products_less_reactants": {"enthalpy_at_298_K_kJ_per_mol": {"ωB97M-V": 324.3, "PBE0-D3(BJ)": 316.3, "r²SCAN-D4": 315.9, "ωB97M(2)": 319.1, "CCSD(T)": 310.7}, "agreement": "The 5 values agree on its sign. They span 14 kJ/mol, or 4% of ωB97M-V's.", "its_parts_kJ_per_mol": {"ωB97M-V electronic energy": 330.6, "spin–orbit shift": -3.7, "PBE0-D3(BJ) zero-point energy": -5.3, "heating to 298 K": 2.8}, "PBE0-D3(BJ)_entropy_at_298_K_J_per_mol_K": 140, "ωB97M-V_Gibbs_energy_at_1_bar_kJ_per_mol": {"298 K": 282, "500 K": 254, "700 K": 226}, "D3(BJ)_dispersion's_part_of_PBE0's_value_kJ_per_mol": 6.5}, "the_broken_bond_in_PBE0-D3(BJ)": {"ligand": "Cl", "distances_Å": {"P–Cl": 2.048}, "bond_order": 0.94, "relaxed_force_constant_N_per_m": 245, "ligand's_intrinsic_charge_e": -0.24, "ligand's_Bader_charge_e": -0.55, "electronic_energy_to_part_the_unrelaxed_fragments_kJ_per_mol": 323, "their_relaxation_afterwards_kJ_per_mol": {"the rest": -1, "the ligand": 0}}, "ceilings_on_the_rate": {"method": "A rough ceiling, as no path was searched: the equilibrium constant, times the rate at which the two products would rejoin if every collision of hard spheres 5 Å across did so, and at most kT/h. A barrier to rejoining, a change of spin or the need to line up makes the real rate lower, perhaps by powers of ten. It's the forward rate alone, in the high-pressure limit, so a small molecule at a reactor's pressure can be far slower, and a surface far faster. The rates aren't checked against measurements, and an error of 10 kJ/mol changes one 8-fold at 300 °C. The methods share their entropies, whose error can be tenfold too, and isn't in the spread.", "200 °C": {"log10_of_the_rate_per_s": {"ωB97M-V": -18.6, "PBE0-D3(BJ)": -17.7, "r²SCAN-D4": -17.7, "ωB97M(2)": -18.0, "CCSD(T)": -17.1}, "spread_across_methods_in_powers_of_ten": 1.5, "in_ωB97M-V": {"set_by": "the products' parting", "ΔH_kJ_per_mol": 324, "log10_of_the_prefactor_of_exp(−ΔH/RT)_per_s": 17.2}}, "300 °C": {"log10_of_the_rate_per_s": {"ωB97M-V": -12.4, "PBE0-D3(BJ)": -11.6, "r²SCAN-D4": -11.6, "ωB97M(2)": -11.9, "CCSD(T)": -11.1}, "spread_across_methods_in_powers_of_ten": 1.2, "in_ωB97M-V": {"set_by": "the products' parting", "ΔH_kJ_per_mol": 324, "log10_of_the_prefactor_of_exp(−ΔH/RT)_per_s": 17.2}}, "400 °C": {"log10_of_the_rate_per_s": {"ωB97M-V": -8.0, "PBE0-D3(BJ)": -7.4, "r²SCAN-D4": -7.4, "ωB97M(2)": -7.6, "CCSD(T)": -7.0}, "spread_across_methods_in_powers_of_ten": 1.1, "in_ωB97M-V": {"set_by": "the products' parting", "ΔH_kJ_per_mol": 324, "log10_of_the_prefactor_of_exp(−ΔH/RT)_per_s": 17.1}}}, "species": [{"species": "PCl3", "name": "phosphorus trichloride", "formula": "Cl3P", "spin": "singlet", "starts_relaxed": {"by the learned potential": 16, "by DFT, until clearly higher": 3}, "in_PBE0-D3(BJ)": {"bonds_to_the_centre": [{"ligand": "Cl", "count": 3, "distances_Å": {"P–Cl": 2.048}, "bond_order": 0.94, "relaxed_force_constant_N_per_m": 245, "ligand's_intrinsic_charge_e": -0.24}], "angles_degrees": {"Cl–P–Cl": [101]}, "centre's_charge_e": {"intrinsic": 0.71, "Bader": 1.65}, "dipole_moment_D": 0.5, "highest_filled_level_eV": -8.23, "orbital_gap_eV": 6.86, "zero_point_energy_kJ_per_mol": 12.9, "entropy_at_298_K_J_per_mol_K": 312, "strongest_harmonic_infrared_bands_[cm⁻¹,km/mol]": [[258, 1], [506, 293], [519, 27]], "atoms_Å": "P 0.000 0.000 0.000; Cl 1.656 -1.009 -0.658; Cl 0.796 1.861 0.313; Cl -0.116 -0.686 1.926"}}, {"species": "PCl2", "name": "phosphorus dichloride", "formula": "Cl2P", "spin": "doublet", "⟨S²⟩_in_ωB97M-V": 0.753, "starts_relaxed": {"by the learned potential": 8, "by DFT, until clearly higher": 3}, "in_PBE0-D3(BJ)": {"bonds_to_the_centre": [{"ligand": "Cl", "count": 2, "distances_Å": {"P–Cl": 2.034}, "bond_order": 1.05, "relaxed_force_constant_N_per_m": 269, "ligand's_intrinsic_charge_e": -0.21}], "angles_degrees": {"Cl–P–Cl": [102]}, "centre's_charge_e": {"intrinsic": 0.42, "Bader": 1.13}, "centre's_intrinsic_spin_population": 0.84, "dipole_moment_D": 0.57, "highest_filled_level_eV": -6.64, "orbital_gap_eV": 3.46, "zero_point_energy_kJ_per_mol": 7.6, "entropy_at_298_K_J_per_mol_K": 287, "strongest_harmonic_infrared_bands_[cm⁻¹,km/mol]": [[207, 1], [524, 145], [534, 38]], "atoms_Å": "P 0.000 0.000 0.000; Cl -0.631 -0.293 1.912; Cl 1.690 -1.129 -0.078"}}, {"species": "Cl", "name": "chlorine atom", "formula": "Cl", "smiles": "[Cl]", "spin": "doublet", "⟨S²⟩_in_ωB97M-V": 0.752}], "notes_on_the_results": {"doubts": ["ωB97M-V is 9% from this reaction's measured enthalpy, which is 356 kJ/mol by the data of Luo, Bond Dissociation Energies, CRC Handbook of Chemistry and Physics (2010), Tables 2 to 4. Either may be at fault."]}, "run_times": ["search over shapes, conformers and spins, with the learned potential OrbMol-v2, 2 runs (3 to 4 atoms): 11 to 16 s each on 4 vCPUs (AMD EPYC).", "PBE0-D3(BJ) relaxations and vibrations, in the DFT code, 3 runs (1 to 4 atoms): 5 to 50 s each on 4 vCPUs (AMD EPYC, Intel Xeon).", "single points in four functionals, with PBE0's charges and bond orders, in the DFT code, 3 runs (1 to 4 atoms): 7 to 14 s each on 4 vCPUs (AMD EPYC, Intel Xeon).", "CCSD(T) in a triple-zeta basis, and MP2 in a quadruple-zeta one, in the DFT code (4 atoms): 8 s on 8 vCPUs (AMD EPYC).", "CCSD(T) in a triple-zeta basis, and MP2 in a quadruple-zeta one, in the DFT code, 2 runs (1 to 3 atoms): 4 to 9 s each on 4 vCPUs (AMD EPYC).", "PBE0-D3(BJ) single points of the two unrelaxed fragments, in the DFT code (3 atoms): 4 s on 4 vCPUs (AMD EPYC)."]}